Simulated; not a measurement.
{"formula": "CrFe3Pt12", "space_group": "P4/mmm", "property": "magnetic ground state among collinear orders", "method": {"name": "r²SCAN", "program": "dft", "known_error": "On metals of V to Ni other than oxides and halides in our tests, it told rightly whether a magnet has a net moment or is an antiferromagnet in 82 of 96, made strong magnets' net moments 14% too large on average, and gave moments to 13 of 22 that have no magnetic order. Its competing phases and elements may have used any of our builds. Put on one zero, their energies agreed within 0.13 meV per atom in nine of ten, but about one magnetic run in fifty ended in another state."}, "notes": ["The moments are spins alone, and a site's is that within a sphere whose radius is about 0.4 of its atom's shortest bond.", "A label such as Fe1 counts that element's sites, in the structure's order.", "The values with spin–orbit coupling rest on a further run, with no atom moved and the spins started along c. All the others leave it out.", "Plain r²SCAN's moments in the antiferromagnetic metals that we tested were about right where the measured ones are large, but 1 to 2 μB too high where those are about 2 μB or less. Plain r²SCAN also gives moments, small or large, to many metals that have no magnetic order."], "caution": "Some of these results are doubtful; see the notes after them.", "structure": {"cell": {"a": 3.896, "c": 15.493}, "sites": [["Cr", "1a", 0, 0, 0], ["Fe", "1b", 0, 0, 0.5], ["Fe", "2g", 0, 0, 0.2505], ["Pt", "1c", 0.5, 0.5, 0], ["Pt", "1d", 0.5, 0.5, 0.5], ["Pt", "2h", 0.5, 0.5, 0.2508], ["Pt", "4i", 0, 0.5, 0.1271], ["Pt", "4i", 0, 0.5, 0.3754]], "relaxed_in": "r²SCAN", "starting_structure": "a calculated one from the Alexandria database"}, "values": {"magnetic_order": "antiferromagnetic", "kind_of_order_is_decided_in_this_method": true, "net_moment_μB_per_formula_unit": 0.0, "site_moments_μB": {"Cr": [3.28, -3.28], "Fe1": [3.6, -3.6], "Fe2": [3.58, -3.58]}, "with_spin_orbit": {"sizes_of_spin_moments_μB": {"Cr": 3.25, "Fe": 3.56}}, "without_it_on_the_same_k_points": {"sizes_of_spin_moments_μB": {"Cr": 3.26, "Fe": 3.58}}, "list_of_orders": [{"order": "the ground state's order (spins opposed in all of the Cr–Cr pairs at 3.89 Å, none of the Cr–Fe2 pairs at 3.89 Å and none of the Fe1–Fe2 pairs at 3.90 Å)", "energy_meV_per_magnetic_atom": -33}, {"order": "spins opposed in none of the Cr–Cr pairs at 3.89 Å, all of the Cr–Fe2 pairs at 3.89 Å and all of the Fe1–Fe2 pairs at 3.90 Å", "energy_meV_per_magnetic_atom": -17.4}, {"order": "spins opposed in none of the Cr–Cr pairs at 3.89 Å, none of the Cr–Fe2 pairs at 3.89 Å and all of the Fe1–Fe2 pairs at 3.90 Å", "energy_meV_per_magnetic_atom": -5.9}, {"order": "parallel spins", "energy_meV_per_magnetic_atom": 0}, {"order": "Cr opposed to Fe (spins opposed in none of the Cr–Cr pairs at 3.89 Å, all of the Cr–Fe2 pairs at 3.89 Å and none of the Fe1–Fe2 pairs at 3.90 Å)", "energy_meV_per_magnetic_atom": 7.7}]}, "ground_state": {"method": "r²SCAN", "program": "dft", "energy_above_hull_meV_per_atom": 0}, "notes_on_the_results": {"notes": ["By their coarse meshes of k-points, the list's energies can be several meV off.", "Spins are parallel out to 3.88 Å, and opposed in all of the Cr–Cr pairs at 3.90 Å and in all of the Fe1–Fe1 pairs at 3.90 Å. The spins form alternating (110) layers, 2.8 Å apart.", "This is the lowest state found from 14 collinear starts. The list's distances and energies, per Cr or Fe atom, are from rougher runs with fewer k-points, on the structure relaxed from parallel spins. With the two compared states relaxed and with the full k-points, this state lies 33 meV per Cr or Fe atom below parallel spins. The list leaves out further states, from +1.7 up."]}}